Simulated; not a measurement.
{"formula": "Ni2NbAl", "space_group": "Fm-3m", "property": "relaxed structure and ground state", "method": {"name": "B3LYP", "program": "dft", "in_general": "The crystal is relaxed with density functional theory in a plane-wave PAW code, using B3LYP, a hybrid functional that was fitted to molecules, with a fifth of exact exchange, with spin. DFT starts from a learned potential's guess (PET-MAD or PET-OMat) where that lies near the starting structure, and from the starting structure too where the guess goes far. A few collinear magnetic orders are tried wherever a moment survives, and the relaxation keeps the starting symmetry unless such an order lowers it. All this is at 0 K, for perfectly ordered crystals, without zero-point energy, spin–orbit coupling, a Hubbard U or long-range dispersion forces. Here r²SCAN relaxes each crystal first and searches its magnetic orders. B3LYP then relaxes it again on a coarser k-mesh, and its energy is corrected to the usual mesh by the change that r²SCAN shows between the two. In HSE06, where we tested it, that leaves an error of about 2 meV per atom in an insulator, and up to 20 in a metal. Where both functionals give a crystal no moments and a gap of over 0.15 eV, and r²SCAN shows that the coarser mesh displaces its structure, that is corrected in the same way.", "caveats": ["Elemental Ni's magnetic order and energy are in doubt, since its d orbitals have several states. In our tests in HSE06, a ferromagnet of lower symmetry lay 0.05 eV per atom below the cubic one that was compared."]}, "notes": ["B3LYP began from r²SCAN's result, and ran on a coarser k-mesh. Its energy is corrected to the usual mesh by the change that r²SCAN shows between the two, which in a metal leaves it uncertain by 5 to 20 meV per atom.", "Elemental Ni's magnetic order and energy are in doubt, since its d orbitals have several states. In our tests in HSE06, a ferromagnet of lower symmetry lay 0.05 eV per atom below the cubic one that was compared."], "structure": {"cell": {"a": 6.001}, "sites": [["Ni", "8c", 0.25, 0.25, 0.25], ["Nb", "4a", 0, 0, 0], ["Al", "4b", 0.5, 0.5, 0.5]], "relaxed_in": "B3LYP", "starting_structure": "a calculated one from the Materials Project", "before_relaxation": {"space_group": "Fm-3m", "cell": {"a": 5.961}, "sites": [["Ni", "8c", 0.25, 0.25, 0.25], ["Nb", "4a", 0, 0, 0], ["Al", "4b", 0.5, 0.5, 0.5]]}}, "values": {"volume_Å3_per_atom": 13.5, "density_g_per_cm3": 7.29, "formation_energy_eV_per_atom": -0.504, "band_gap_eV": 0.0, "magnetic_order": "none"}, "notes_on_the_results": {"notes": ["Relaxed Ni₂NbAl: space group Fm-3m, 4 atoms in the primitive cell, 13.50 Å³ per atom, 7.29 g/cm³", "Neighbours: Ni has 4 Nb at 2.60 Å, 4 Al at 2.60 Å and 6 Ni at 3.00 Å. Nb has 8 Ni at 2.60 Å and 6 Al at 3.00 Å. Al has 8 Ni at 2.60 Å and 6 Nb at 3.00 Å.", "Formation energy: −0.504 eV per atom, from ferromagnetic fcc Ni (space group Fm-3m), bcc Nb (space group Im-3m) and fcc Al (space group Fm-3m).", "Magnetism: no moments. No lower state with moments came from a search in r²SCAN, or from a start with high spins in B3LYP.", "r²SCAN had relaxed the crystal to 13.15 Å³ per atom.", "Band gap (B3LYP): none, so it is a metal."]}, "run_times": {"this_calculation": ["r²SCAN single point, 18 runs: from 2 s (4 atoms, 9×9×9 k-mesh, light settings) to 15 s (8 atoms, 432 k-points, spin-polarised, light settings) on 4 vCPUs (AMD EPYC), summing to 96 s.", "r²SCAN relaxation, 2 runs (4 atoms): 4 s (9×9×9 k-mesh, 4 steps) and 7 s (16×16×16 k-mesh, 5 steps) on 4 vCPUs (AMD EPYC).", "B3LYP single point, 3 runs (4 atoms, 432 k-points): from 19 s to 2.8 min (spin-polarised) on 16 vCPUs, summing to 3.9 min.", "B3LYP relaxation (4 atoms, 432 k-points, 4 steps): 59 s on 16 vCPUs (Intel Xeon).", "Together these used 86 vCPU-minutes."]}}